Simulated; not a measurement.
{"formula": "Ba3Si2N2", "space_group": "P2_1/m", "property": "band gap", "method": {"name": "HSE06, without phonons or spin–orbit coupling", "program": "dft", "known_error": "In our tests HSE06 closed several narrow gaps, of up to 0.3 eV, and an optical one of 0.75 eV. A zero can also be false where the real crystal has a lower symmetry."}, "notes": ["The calculation keeps the crystal's symmetry, so it could miss a gap that needs orbitals or charges to order, or atoms to pair."], "structure": {"cell": {"a": 9.577, "b": 4.005, "c": 10.026, "beta": 114.03}, "sites": [["Ba", "2e", 0.0376, 0.25, 0.1772], ["Ba", "2e", 0.6088, 0.25, 0.8585], ["Ba", "2e", 0.8078, 0.25, 0.4378], ["Si", "2e", 0.2308, 0.25, 0.8446], ["Si", "2e", 0.4287, 0.25, 0.449], ["N", "2e", 0.0727, 0.25, 0.6796], ["N", "2e", 0.1809, 0.25, 0.992]], "relaxed_in": "r²SCAN+rVV10", "starting_structure": "a calculated one from the Open Quantum Materials Database"}, "values": {"band_gap_eV": 0.0}, "ground_state": {"method": "r²SCAN+rVV10", "program": "dft", "energy_above_hull_meV_per_atom": 150, "band_gap_eV": 0.0, "magnetic_order": "none"}, "run_times": {"this_property": ["HSE06 single point with band energies (14 atoms, 48 k-points, bands at 7 k-points): 30 s on 16 vCPUs (AMD EPYC)."]}}